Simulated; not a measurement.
{"formula": "MnAuSn", "space_group": "F-43m", "property": "phonon spectrum", "method": {"name": "harmonic phonons by finite displacements in r²SCAN", "program": "The DFT code for the forces and phonopy 4.13 for the interpolation, with our own scripts for the force constants and sums", "known_error": "In our tests on crystals that r²SCAN makes magnetic metals, the highest optical frequency at Γ, without any longitudinal shift, was typically 4% from the measured one and at worst 19% (12 crystals), but it gave a stable ferromagnet (hcp Co) a large imaginary mode in two programs."}, "notes": ["The force constants are from frozen waves at 6 distinct wavevectors, on a superlattice that is at least 12 Å across.", "The electrons are smeared by 0.15 eV, which weakens any anomaly that comes from the Fermi surface.", "The sums over the modes are given whether or not the crystal survives to each temperature, and leave out anharmonicity, thermal expansion, the electrons' part and the spins' part.", "The k-points can move a metal's low modes far: in our tests a denser mesh raised one by half in one metal, and made a large imaginary one real in another.", "An instability that the Fermi surface causes between the calculated wavevectors could be missed, as could a weak one to a uniform strain.", "The Debye temperature is that of a Debye spectrum with the same mean frequency, and can lie far from the usual one, which rests on the sound waves.", "The dispersion's lines are in the reciprocal axes of the conventional cell, and run from Γ up to the wave that doubles the primitive cell. A point with * is interpolated, which is least sure for the lowest branches, and can make a real mode imaginary.", "The values leave out spin–orbit coupling.", "The remaining notes are on the crystal's structure and ground state.", "r²SCAN can give a metal moments that are too large, or that the real one lacks, and can choose the wrong order.", "r²SCAN's large moments on Mn made several metals' volumes over 5% too large in our tests."], "structure": {"cell": {"a": 6.344}, "sites": [["Mn", "4a", 0, 0, 0], ["Au", "4c", 0.25, 0.25, 0.25], ["Sn", "4b", 0.5, 0.5, 0.5]], "relaxed_in": "r²SCAN", "starting_structure": "a calculated one from the Materials Project"}, "values": {"has_imaginary_modes": false, "highest_frequency_cm-1": 183, "optical_frequencies_at_gamma_cm-1": [146, 146, 146, 157, 157, 157], "frequencies_at_zone_boundary_cm-1": {"L": [44, 44, 93, 135, 135, 146, 167, 167, 167], "X": [63, 63, 110, 119, 122, 122, 177, 182, 182]}, "dispersion_cm-1": {"(ζ, 0, 0)": {"ζ = 0": [0, 0, 0, 146, 146, 146, 157, 157, 157], "ζ = 1/4*": [25, 25, 43, 138, 140, 140, 160, 163, 163], "ζ = 1/2": [45, 45, 80, 125, 132, 132, 166, 171, 171], "ζ = 3/4*": [58, 58, 103, 119, 125, 125, 173, 179, 179], "ζ = 1": [63, 63, 110, 119, 122, 122, 177, 182, 182]}, "(ζ, ζ, 0)": {"ζ = 0": [0, 0, 0, 146, 146, 146, 157, 157, 157], "ζ = 1/4*": [24, 36, 62, 133, 140, 140, 160, 164, 166], "ζ = 1/2": [46, 64, 87, 121, 133, 150, 166, 168, 175], "ζ = 3/4*": [60, 73, 92, 117, 126, 144, 174, 178, 179], "ζ = 1": [63, 63, 110, 119, 122, 122, 177, 182, 182]}, "(ζ, ζ, ζ)": {"ζ = 0": [0, 0, 0, 146, 146, 146, 157, 157, 157], "ζ = 1/8*": [17, 17, 42, 139, 142, 142, 160, 160, 163], "ζ = 1/4*": [32, 32, 74, 135, 138, 138, 163, 163, 167], "ζ = 3/8*": [41, 41, 90, 135, 135, 141, 166, 166, 168], "ζ = 1/2": [44, 44, 93, 135, 135, 146, 167, 167, 167]}}, "density_of_states": {"bin_width_cm-1": 10, "percent_of_modes": [0, 0, 1, 2, 5, 7, 6, 2, 4, 5, 1, 5, 11, 10, 5, 3, 14, 17, 2]}, "mean_frequency_cm-1": 123, "mean_frequency_by_element_cm-1": {"Mn": 148, "Au": 96, "Sn": 125}, "debye_temperature_of_the_mean_frequency_K": 236, "widest_gap_cm-1": 0, "zero_point_energy_meV_per_atom": 22.8, "vibrational_free_energy_meV_per_atom": {"50 K": 22, "100 K": 16, "200 K": -10, "298 K": -46, "600 K": -204, "1000 K": -473}, "vibrational_entropy_J_per_K_mol_atoms": {"50 K": 6.1, "100 K": 16.5, "200 K": 31.3, "298 K": 40.8, "600 K": 58.0, "1000 K": 70.6}, "isochoric_heat_capacity_J_per_K_mol_atoms": {"50 K": 10.5, "100 K": 19.0, "200 K": 23.2, "298 K": 24.1, "600 K": 24.7, "1000 K": 24.9}, "isochoric_specific_heat_at_298_K_J_per_g_K": 0.195, "mean_on_site_force_constant_N_per_m": {"Mn": 74, "Au": 132, "Sn": 121}, "rms_displacement_along_one_axis_at_298_K_Å": {"Mn": 0.102, "Au": 0.096, "Sn": 0.093}, "rms_displacement_along_one_axis_at_0_K_Å": {"Mn": 0.048, "Au": 0.034, "Sn": 0.037}}, "ground_state": {"method": "r²SCAN", "program": "dft", "energy_above_hull_meV_per_atom": 0, "magnetic_order": "ferromagnetic"}, "notes_on_the_results": {"notes": ["The zone's boundary is listed only where a wave doubles the cell. The softest mode there has 64% of its kinetic energy on Au, 26% on Sn and 10% on Mn, and moves the atoms mostly across the wavevector. Au moves furthest.", "The spectrum has no gap wider than 6 cm⁻¹.", "The forces are those of its calculated ferromagnetic order at 0 K."]}, "run_times": {"this_property": ["r²SCAN single point (3 atoms, 3,456 k-points, spin-polarised): 36 s on 4 vCPUs (Intel Xeon).", "r²SCAN single point, 14 runs (spin-polarised): from 28 s (3 atoms, 3,456 k-points) to 4.1 min (12 atoms, 864 k-points) on 16 vCPUs, summing to 26 min.", "phonopy, phonon spectrum and thermal properties from given force constants (3 atoms): 1 s on 4 vCPUs (Intel Xeon).", "phonopy, phonon density of states from given force constants (3 atoms): 2 s on 4 vCPUs (Intel Xeon).", "phonopy, phonon dispersion from given force constants (3 atoms): 1 s on 4 vCPUs (Intel Xeon).", "Together these used 7.1 vCPU-hours."]}}